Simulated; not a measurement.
{"formula": "Cs2CdGe3Se8", "space_group": "P2_12_12_1", "property": "a calculation that gave no result", "of": "a U for most anions' p and metals' d shells, and the gap", "method": {"name": "ACBN0, starting from the crystal as relaxed in r²SCAN+rVV10", "program": "Octopus 16.4", "in_general": "ACBN0 gives most anions' p shells and most metals' filled or filling d shells a U, from their Hartree–Fock energy, self-consistently in PBEsol without spin–orbit coupling. Its orbitals aren't orthogonalised, which can change gaps by 1 eV. A magnet starts from its ground state's order, and its orbitals' states aren't searched. On 67 crystals, four magnetic, our tests missed measured gaps by 0.5 eV on average, and by up to 2.4. Our own scripts read the gaps from them."}, "notes": ["Its times may leave out other runs that it had begun."], "structure": {"cell": {"a": 7.716, "b": 12.597, "c": 17.847}, "sites": [["Cs", "4a", 0.2307, 0.1874, 0.3472], ["Cs", "4a", 0.2446, 0.1187, 0.9492], ["Cd", "4a", 0.0176, 0.0014, 0.6534], ["Ge", "4a", 0.0178, 0.5272, 0.3452], ["Ge", "4a", 0.2368, 0.5532, 0.675], ["Ge", "4a", 0.2412, 0.5633, 0.0167], ["Se", "4a", 0.0049, 0.9121, 0.2635], ["Se", "4a", 0.0005, 0.401, 0.4477], ["Se", "4a", 0.0065, 0.1279, 0.7717], ["Se", "4a", 0.0138, 0.1275, 0.5341], ["Se", "4a", 0.2177, 0.3687, 0.6408], ["Se", "4a", 0.2246, 0.1361, 0.1509], ["Se", "4a", 0.2317, 0.3785, 0.0496], ["Se", "4a", 0.2409, 0.365, 0.8414]], "relaxed_in": "r²SCAN+rVV10", "starting_structure": "a measured one from the Crystallography Open Database"}, "notes_on_the_results": {"notes": ["The calculation was stopped at our limit on time or memory, which doesn't show that ACBN0 fails here."]}, "run_times": {"this_calculation": ["Octopus, PBEsol ACBN0 self-consistent DFT+U ground state, unfinished (56 atoms, 2×2×2 k-mesh, 46×74×106 real-space grid): 2.2 h on 60 vCPUs (Intel Xeon)."]}}